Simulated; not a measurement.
{"formula": "Ca2Rh2Sn", "space_group": "Immm", "property": "Bader charges", "method": {"name": "r²SCAN, with Bader's analysis of the density", "program": "our DFT code", "known_error": "In our tests on over 100 crystals, our DFT code's and VASP's mean charges of an element differed by 0.01 e in the median, and by about 0.3 e at most, in perchlorates, where our DFT code's match a calculation with all the electrons."}, "notes": ["A Bader charge is not an oxidation state: in a salt it's usually smaller, and in an alloy it also counts how the atoms share the space.", "Our own script averages the atoms' charges, and gives any maximum of the density on a bond between two like atoms of a non-metal or metalloid to those atoms.", "Electrons between the atoms, as in an electride, count as an atom's unless the density has a maximum there.", "The values leave out spin–orbit coupling."], "caution": "The crystal's structure or ground state is in some doubt; see the notes after the results.", "structure": {"cell": {"a": 4.218, "b": 5.846, "c": 8.925}, "sites": [["Ca", "4i", 0, 0, 0.2985], ["Rh", "4g", 0, 0.2706, 0], ["Sn", "2b", 0, 0.5, 0.5]], "relaxed_in": "r²SCAN", "starting_structure": "a calculated one from the Alexandria database"}, "values": {"mean_charges_e": {"Ca": 1.35, "Rh": -1.28, "Sn": -0.13}, "mean_basin_volumes_Å3": {"Ca": 14.2, "Rh": 27.5, "Sn": 26.6}}, "ground_state": {"method": "r²SCAN", "program": "our DFT code", "energy_above_hull_meV_per_atom": 37, "magnetic_order": "none"}, "notes_on_the_results": {"notes": ["The remaining notes are on the crystal's structure and ground state.", "Another structure of this formula, one from OQMD in space group C2/c, lies 34 meV per atom below the crystal."]}, "run_times": {"this_property": ["Our DFT code, r²SCAN single point with Bader charges (5 atoms, 864 k-points): 20 s on 4 vCPUs (AMD EPYC)."]}}